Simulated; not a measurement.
{"material": "AlN with Y on 33.3% of the cation sites, as a (0001) film at -2% biaxial strain", "series": ["AlN with 16 X on cation sites, in a cell of 48 formula units, as a film at -2% strain: the element X changes", "AlN with n Y on cation sites, in a cell of 48 formula units, as a film at -2% strain: the number n changes", "AlN with 16 Y on cation sites, in a cell of 48 formula units, as a film: the strain changes"], "method": "Plane-wave PAW DFT in our DFT code, with static nuclei, in a neutral periodic cell of 48 formula units, Al32Y16N48. Structures were searched with the learned potential PET-MAD, which also proposed the steps, and relaxed on r²SCAN+rVV10's forces at the k-point (¼, ¼, ¼). Values in r²SCAN, PBEsol and LDA are each relaxed again in that functional, on its own lattice, and HSE06's are single points on the r²SCAN+rVV10 structures. Energies, gaps and charges are taken on four k-points that include Γ, after a search for lower electronic states, which also tries spin in the main method, and in the others if the gap is narrow. A gap is between the last filled and the first empty level there, a defect's included. The smooth cutoff is centred at 570 eV, or 510 eV in HSE06. The film is a bulk cell with no surfaces, whose plane is held at this strain from the same composition's stress-free wurtzite phase (positive is tensile). Its height is free. The cations are in one fixed quasi-random arrangement. Coordinations are Hoppe's effective ones, with their weighted bond lengths. The dopants' and vacancies' sites aren't searched again in the reversed state, so it can differ in energy. Uniform reversal is a climbing elastic band on which the columns of atoms along c are held in step. The atoms are otherwise free. A barrier is its top over the starting state. That top wasn't tested for a second unstable direction, so a lower way may lie beside it. The polarisation is half the charge that a reversal moves along c, by Berry phases. Those phases, and the images' and the reversed state's energies, are at (¼, ¼, ¼). The steepest slope is the field along c at which the band's own path would run downhill throughout. Nothing is relaxed in a field, so it only estimates the intrinsic coercive field. Real films switch by nuclei and moving walls, at lower fields. The free path holds no atoms, and its barrier depends on the cell's size. It was searched with PET-MAD, on which its way between the saddles rests. The other methods have only the saddle that is highest in the main one.", "known_errors": ["The checks against measurements give mean differences, for r²SCAN+rVV10 unless another method is named. Our marks were set beforehand. A value's is in brackets, and changes between compositions or stresses have to be within 50% of their size, with 80% going the right way.", "The polarisation, against the remanent one of AlScN, AlBN, AlYN, AlGdN, GaScN and ZnMgO films: 7% off on 15 values (mark 10%); the changes are 37% off; 6 of 6 go the right way. This met our marks.", "The steepest slope of a uniform reversal's energy against its polarisation, in stress-free cells, against alloy films' coercive fields: 4.0 times as large on 9 values (mark 50%). This missed our marks. In clamped AlScN it's 6 times. Films switch by nuclei and moving walls.", "That slope's relative changes, against those of coercive fields: the changes are 39% off; 12 of 14 go the right way. This met our marks.", "Barriers have no measured values. Other dopants weren't checked, nor the effects of vacancies.", "VASP's r²SCAN+rVV10 differs by 1% on 6 barriers (of 228 meV per formula unit on average).", "In undoped crystals, on 24 barriers (of 409 meV per formula unit on average), the differences from the RPA are 3% for r²SCAN+rVV10, 4% for r²SCAN, 8% for PBEsol, 4% for LDA and 2% for HSE06.", "The free path is searched twice, the second time harder, and the lower sound one is kept. ", "Our DFT code warns that the Berry phases' mesh is coarse, but 2×2×4 k-points changed 7 polarisations by 0.2% at most.", "Another quasi-random arrangement of the dopants changed 12 uniform barriers by 4% on average, and 19 meV per formula unit at most."], "starting_state": {"r²SCAN+rVV10": {"a_A": 3.279, "c_A": 5.28, "c_over_a": 1.61, "mean_u": 0.3832, "least_and_most_buckling_of_a_column_A": [0.33, 0.81], "volume_per_cation_site_A3": 24.58, "by_element": {"Al": {"coordination": 3.9, "bond_A": 1.909, "bader_charge_e": 2.48}, "Y": {"coordination": 4.0, "bond_A": 2.213, "bader_charge_e": 1.95}, "N": {"coordination": 3.4, "bond_A": 1.952, "bader_charge_e": -2.31}}, "mean_stress_in_the_plane_GPa": -5.2}, "gap_eV": {"r²SCAN+rVV10": 3.24, "HSE06": 3.98}}, "uniform_reversal": {"by the layered hexagonal structure": {"motion": "Each buckled layer flattens, and buckles the other way.", "barrier_meV_per_formula_unit": {"r²SCAN+rVV10": 441.5, "r²SCAN": 435.6, "PBEsol": 409.1, "LDA": 423.9, "HSE06": 430.0}, "polarisation_uC_per_cm2": {"r²SCAN+rVV10": 117.5, "r²SCAN": 117.3, "PBEsol": 116.5, "LDA": 118.3}, "steepest_slope_as_a_field_there_and_back_MV_per_cm": {"r²SCAN+rVV10": [39.5, 39.3], "r²SCAN": [39.8, 39.3], "PBEsol": [35.7, 35.8], "LDA": [37.4, 37.1]}, "reversed_state's_energy_meV_per_formula_unit": {"r²SCAN+rVV10": 2.8, "r²SCAN": 3.0, "PBEsol": 2.4, "LDA": 2.3}, "r²SCAN+rVV10": {"anions'_mean_travel_against_the_cations_A": 1.23, "effective_charge_of_an_anion_over_that_travel_e": -2.93, "images": {"charge_switched_uC_per_cm2": [0.0, 1.3, 5.5, 19.0, 44.4, 77.1, 115.7, 154.5, 187.9, 213.7, 229.2, 234.0, 235.0], "energy_meV_per_formula_unit": [0.0, 3.3, 22.2, 92.3, 241.6, 386.1, 441.3, 391.9, 257.9, 109.9, 28.2, 6.2, 2.8], "largest_force_left_eV_per_A": 0.07}}, "top": {"r²SCAN+rVV10": {"a_A": 3.279, "c_A": 5.193, "c_over_a": 1.584, "mean_u": 0.498, "least_and_most_buckling_of_a_column_A": [-0.01, 0.05], "volume_per_cation_site_A3": 24.17, "by_element": {"Al": {"coordination": 3.4, "bond_A": 1.829, "bader_charge_e": 2.48}, "Y": {"coordination": 3.9, "bond_A": 2.18, "bader_charge_e": 1.96}, "N": {"coordination": 2.8, "bond_A": 1.863, "bader_charge_e": -2.31}}, "mean_stress_in_the_plane_GPa": -22.5}, "gap_eV": {"r²SCAN+rVV10": 2.49, "HSE06": 3.16}}}}, "lowest_free_path_found": {"search": "PET-MAD relaxed 10 paths, towards 1 reversed state. The one that was kept, by its r²SCAN+rVV10 top, began as the route by the layered hexagonal structure, taken by single columns. It has 14 high summits in PET-MAD, of which r²SCAN+rVV10 refined 1.", "barrier_meV_per_formula_unit": {"r²SCAN+rVV10": 26.2, "r²SCAN": 21.6, "PBEsol": 28.6, "LDA": 31.1, "HSE06": 20.5}, "PET-MAD": {"deepest_well_on_the_way_under_both_polar_states_meV_per_formula_unit": 19}, "r²SCAN+rVV10": {"barrier_eV_per_cell": 1.26, "barrier_over_the_lowest_uniform_one": 0.06, "columns_at_the_top": {"under a fifth of the way": 17, "on their way": 1, "over four fifths of the way": 6}}, "top": {"r²SCAN+rVV10": {"a_A": 3.279, "c_A": 5.392, "c_over_a": 1.645, "mean_u": 0.4492, "least_and_most_buckling_of_a_column_A": [-0.77, 0.87], "volume_per_cation_site_A3": 25.1, "by_element": {"Al": {"coordination": 3.9, "bond_A": 1.901, "bader_charge_e": 2.49}, "Y": {"coordination": 4.0, "bond_A": 2.218, "bader_charge_e": 1.96}, "N": {"coordination": 3.3, "bond_A": 1.943, "bader_charge_e": -2.31}}, "mean_stress_in_the_plane_GPa": -4.6}, "gap_eV": {"r²SCAN+rVV10": 3.24, "HSE06": 3.96}}}, "changes": {"from": "AlN with Y on 33.3% of the cation sites, as a (0001) film at 0% biaxial strain", "the barrier to uniform reversal by the layered hexagonal structure, in meV per formula unit": {"r²SCAN+rVV10": 108.2, "r²SCAN": 102.2, "PBEsol": 113.3, "LDA": 118.7, "HSE06": 105.6, "methods_agree_on_the_sign": "yes"}, "the barrier on the lowest free path found, in meV per formula unit": {"r²SCAN+rVV10": -1.5, "r²SCAN": -2.2, "PBEsol": -0.8, "LDA": -0.6, "HSE06": -2.3, "methods_agree_on_the_sign": "too close to tell"}, "the polarisation that reverses by the layered hexagonal structure, in μC/cm²": {"r²SCAN+rVV10": 11.8, "r²SCAN": 11.5, "PBEsol": 12.2, "LDA": 12.6, "methods_agree_on_the_sign": "yes"}}, "r²SCAN+rVV10_structure_at_the_top_by_the_layered_hexagonal_structure": {"cell_A": [[9.836, 0.0, 0.0], [0.0, 11.358, 0.0], [0.0, 0.0, 10.385]], "fractional_positions": {"Al": "0.0149 0.0376 0.0001; 0.1697 0.2541 0.9641; 0.9983 0.1634 0.2782; 0.9979 0.0025 0.4473; 0.1634 0.2510 0.4772; 0.9921 0.1700 0.6661; 0.1486 0.4136 0.7029; 0.9890 0.6867 0.2105; 0.1643 0.9379 0.2341; 0.9849 0.4976 0.4692; 0.9769 0.6628 0.7129; 0.1597 0.9260 0.7221; 0.3374 0.1662 0.2285; 0.4980 0.3983 0.2401; 0.5087 0.2444 0.4921; 0.3291 0.5045 0.9640; 0.4978 0.7286 0.9236; 0.5167 0.9285 0.2258; 0.5105 0.7436 0.5088; 0.5200 0.9002 0.7190; 0.8361 0.2476 0.9815; 0.6654 0.1555 0.2661; 0.6851 0.9926 0.5129; 0.8255 0.2469 0.4657; 0.6834 0.1641 0.7065; 0.8398 0.4105 0.6944; 0.6521 0.4964 0.9781; 0.8355 0.9271 0.2382; 0.6735 0.4977 0.4722; 0.8196 0.7479 0.4916; 0.6784 0.6603 0.7119; 0.8657 0.9189 0.6950", "Y": "0.1571 0.4054 0.2203; 0.9882 0.4862 0.9526; 0.1320 0.7821 0.9686; 0.1389 0.7588 0.4612; 0.3638 0.9916 0.9893; 0.5151 0.2546 0.9803; 0.3580 0.9963 0.4667; 0.3230 0.1600 0.7238; 0.5107 0.4201 0.7191; 0.3258 0.6717 0.2059; 0.3348 0.4932 0.4689; 0.3053 0.6746 0.7207; 0.7047 0.9953 0.9328; 0.8269 0.4090 0.2321; 0.8111 0.7594 0.9455; 0.6591 0.6721 0.2336", "N": "0.9898 0.0087 0.2463; 0.1697 0.2179 0.2585; 0.9949 0.1650 0.4705; 0.1344 0.4106 0.4445; 0.0152 0.0165 0.6996; 0.1393 0.2603 0.6820; 0.0040 0.1946 0.9724; 0.1880 0.4087 0.9804; 0.9917 0.5327 0.1990; 0.1404 0.7726 0.2196; 0.9630 0.6494 0.5104; 0.1610 0.9401 0.4210; 0.9940 0.4936 0.7256; 0.1173 0.7739 0.7077; 0.9821 0.6624 0.9140; 0.1646 0.9580 0.0330; 0.3566 0.0076 0.2316; 0.5037 0.2398 0.2230; 0.3380 0.1876 0.4979; 0.5272 0.4000 0.4983; 0.3381 0.9629 0.7219; 0.5267 0.2308 0.7427; 0.3200 0.1714 0.9527; 0.4896 0.4383 0.9504; 0.3485 0.4838 0.2399; 0.4899 0.7809 0.2105; 0.3420 0.6874 0.4729; 0.5397 0.8988 0.5286; 0.3053 0.4888 0.6910; 0.5160 0.7290 0.7189; 0.3243 0.6662 0.9536; 0.5311 0.8829 0.9140; 0.6742 0.9990 0.2356; 0.8306 0.2254 0.2689; 0.6602 0.1516 0.4649; 0.8323 0.4115 0.4578; 0.6973 0.0034 0.7086; 0.8316 0.2512 0.6755; 0.6957 0.1600 0.0042; 0.7911 0.3984 0.9683; 0.6411 0.4858 0.2600; 0.8419 0.7730 0.2222; 0.6636 0.6642 0.4595; 0.8487 0.9110 0.4916; 0.7008 0.5094 0.6858; 0.8196 0.7595 0.7148; 0.6407 0.6484 0.9831; 0.9066 0.9266 0.9404"}}, "run_times": ["one route's r²SCAN+rVV10 relaxations and elastic bands in our DFT code, with starts and steps from PET-MAD (96 atoms): 1,549 s on 8 vCPUs (AMD EPYC 9755).", "a search for paths with PET-MAD, and its r²SCAN+rVV10 saddles in our DFT code, 2 runs (96 atoms): 2,422 to 4,901 s each on 16 vCPUs (AMD EPYC 9755, Intel Xeon 6975P-C).", "r²SCAN+rVV10 single points in our DFT code, with a search for lower electronic states and Bader charges (96 atoms): 463 s on 8 vCPUs (AMD EPYC 9755).", "the phases, bands and saddle relaxed again in r²SCAN, in our DFT code, with steps from PET-MAD (96 atoms): 496 s on 8 vCPUs (AMD EPYC 9755).", "r²SCAN single points in our DFT code, with a search for lower electronic states (96 atoms): 193 s on 8 vCPUs (AMD EPYC 9755).", "the phases, bands and saddle relaxed again in PBEsol, in our DFT code, with steps from PET-MAD (96 atoms): 527 s on 8 vCPUs (AMD EPYC 9755).", "PBEsol single points in our DFT code, with a search for lower electronic states (96 atoms): 48 s on 8 vCPUs (AMD EPYC 9755).", "the phases, bands and saddle relaxed again in LDA, in our DFT code, with steps from PET-MAD (96 atoms): 513 s on 8 vCPUs (AMD EPYC 9755).", "LDA single points in our DFT code, with a search for lower electronic states (96 atoms): 49 s on 8 vCPUs (AMD EPYC 9755).", "HSE06 single points in our DFT code, with a search for lower electronic states (96 atoms): 26 s on one H100.", "r²SCAN+rVV10 single points in our DFT code, with a search for lower electronic states and Berry phases (96 atoms): 515 s on 8 vCPUs (AMD EPYC 9755).", "r²SCAN single points in our DFT code, with a search for lower electronic states and Berry phases (96 atoms): 421 s on 8 vCPUs (AMD EPYC 9755).", "PBEsol single points in our DFT code, with a search for lower electronic states and Berry phases (96 atoms): 120 s on 8 vCPUs (AMD EPYC 9755).", "LDA single points in our DFT code, with a search for lower electronic states and Berry phases (96 atoms): 86 s on 8 vCPUs (AMD EPYC 9755)."]}